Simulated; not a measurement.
{"property": "core-level binding energies and their shifts (XPS)", "surface": "α-cristobalite SiO₂(101) with 4.9 single silanols per nm²", "species": "What this step leaves on the surface.", "step": "Later ligand exchange, on α-cristobalite SiO₂(101) with 4.9 single silanols per nm²: first AlCl₃ monomer binds at O–H and loses Cl as HCl; and in this step the grafted group loses Cl as HCl to another O–H", "equation": "O–H* + O–AlCl₂* → (O)₂AlCl* + HCl", "notation": "A star marks what is bound to the surface. The atoms before a grafted atom count the surface's hydrogens that its ligands have taken, and it may be bonded to more.", "molecules": ["AlCl₃, aluminium trichloride", "HCl, hydrogen chloride"], "structure_from": "r²SCAN+rVV10 in our DFT code relaxed it, after a search with a learned potential. In that functional the step's energy is +1.37 eV, where a negative one is downhill. That doesn't show that the step occurs, and the product may have lower forms.", "series": ["Core levels after a step on several surfaces: first AlCl₃ monomer binds at X–H and loses Cl as HCl; and in this step the grafted group loses Cl as HCl to another X–H, changing the surface", "Core levels after a step on α-cristobalite SiO₂(101) with 4.9 single silanols per nm²: first MCl₃ binds at O–H and loses Cl as HCl; and in this step the grafted group loses Cl as HCl to another O–H, changing the central atom M", "Core levels after a step on α-cristobalite SiO₂(101) with 4.9 single silanols per nm²: first AlL₃ binds at O–H and loses L as HL; and in this step the grafted group loses L as HL to another O–H, changing the ligand L", "Core levels after a step on α-cristobalite SiO₂(101) with 4.9 single silanols per nm²: AlCl₃ monomer loses one Cl after another, the first as it arrives from the gas, changing the number of ligands already lost"], "slab": "The slab was cut from the bulk crystal, with two sheets of tetrahedra. Its lowest layers are held at the bulk's places, and their cut bonds are capped with H. Its top was annealed with the learned potential PET-MAD-S 1.6, and r²SCAN+rVV10 then chose among several forms. Here its cell has 64 O, 32 Si, 14 H, Al and Cl in all, on 1.63 nm², which makes 0.61 of the added species per nm².", "definition": "A binding energy is the energy that takes one electron out of that atom's core shell, with the other electrons relaxed and the nuclei held, as in the main line of an X-ray photoelectron spectrum (XPS). It counts from the clean face's vacuum level, with the substrate's own lines held where they are on the clean face, as spectra are aligned in practice. A measured spectrum counts from the sample's Fermi level, and so lies several eV lower, so it's the distances between the lines here, the substrate's included, that compare with one. A shift is this line less the other, so that a positive one is a higher binding energy. Its initial-state part is the change in the depth of the shell's Kohn–Sham level without a hole, and its final-state part is the rest, which is negative where the hole is better screened. Satellites, multiplets and vibrations are left out.", "method": "Plane-wave PAW DFT in VASP 6.6.1, in r²SCAN, HSE06 and PBEsol, all on that one structure, with a cutoff of 450 eV, real-space projectors, Gaussian smearing of 0.05 eV, the Γ point, and the Coulomb kernel cut off across the vacuum. The PAW files are O, Si_GW, H, Al_GW and Cl_GW. Each energy is the difference of two self-consistent total energies, with and without the hole (ΔSCF). The hole is spherical and has no spin, and the rest of the core is frozen. The runs have no spin. The electron leaves the slab. Our own classical correction turns the thin slab, with a hole in every cell, into a thick solid with one hole. It treats the hole as a charge in a layered dielectric (after Komsa and Pasquarello, Phys. Rev. Lett. 110, 095505, 2013), whose permittivity is the slab's own answer to a field in r²SCAN. With a hole the bands' fillings are held, with few or no empty bands, so VASP's warnings of too few bands and of their order are expected. The energy is minimised until a step gains under 3 meV, or for at most 16 steps (twice, if those still gain over 30), in PBEsol from the ground state's orbitals, and then in each other functional from the last one's. That aims at the state which grows out of the ground state, though where the hole pulls an empty level down, electrons can drift into it. Charges are Bader's, from critic2, and count the hole's own. They're only a rough guide to a shift, since a hole makes its atom's basin swell, and the border between two atoms of one element moves easily. So a species' gain of Bader electrons overstates what the hole draws from the slab, most of all where its atom is bonded to the surface. A bond here is a distance within about 0.4 Å of the sum of two covalent radii. For H that is 0.3 Å, so a line's fragment may be named without an H that bridges to the surface.", "scale": "The calculation gives only differences, so each functional is made to match one measured line of each element, which no shift depends on: Al 2p3/2 at 72.7 eV from the Fermi level in aluminium (as given by Preobrajenski et al., 2021), with HSE06 made to match r²SCAN on AlCl3 gas instead; Cl 2p3/2 at 207.39 eV in HCl gas (as given by Beach, 1985); O 1s at 539.9 eV in H2O gas (as given by Ozaki et al., 2016); Si 2p3/2 at 107.1 eV in SiH4 gas (our estimate from the 107.3 eV that Ozaki et al., 2016 give for Si 2p, which we take for the doublet's centre). ", "known_errors": "Our lab check was on OH, water and small molecules on oxides, half of them on TiO₂. r²SCAN missed 14 measured shifts between two lines of one element in one sample by 0.30 eV on average, or 11% of their mean size (HSE06 by 0.31 eV and PBEsol by 0.29 eV), and by 1.1 at most, and had the right sign in 14 of the 14 of 0.2 eV or more. It missed 4 distances between lines of unlike elements by 0.34 eV on average, or 0.16% (HSE06 by 0.26 eV and PBEsol by 0.53 eV), and by 0.5 at most. That met our own marks. It had no case like this one, with such a species on this sort of substrate, so these values' errors may be larger. The scale of Al is set in a metallic crystal, and carries over to other materials less well. On such scales r²SCAN's binding energies of gases were off from measurements by -0.1 to +0.1 eV for Sn, -1.2 to -0.3 eV for Ti, -1.1 to -0.3 eV for Cr, +0.3 to +0.4 eV for Fe and +0.2 to +0.9 eV for Co (at most 0.3%), and no other element was tested. A distance between such a line and another element's has that error too, and shifts between like compounds should be surer. On the molecules by which we chose the PAW files, r²SCAN's shifts differed on average from those of all-electron PySCF, whose whole core relaxes, by 0.15 eV for Al (6%; 6 molecules; 0.09 eV in the final-state part alone), 0.09 eV for Cl (3%; 7 molecules; 0.03 eV in the final-state part alone), 0.03 eV for O (2%; 8 molecules; 0.05 eV in the final-state part alone) and 0.18 eV for Si (7%; 6 molecules; 0.11 eV in the final-state part alone). In tests on a few insulators and semiconductors, a line moved by 0.03 eV on average and 0.16 at most with the holes twice as far apart, at the same coverage (21 holes, in PBEsol); by 0.03 eV on average and 0.10 at most with a thicker slab (9 holes, in PBEsol); by 0.01 eV on average and 0.08 at most with a finer k-mesh (15 holes, in PBEsol); by 0.03 eV on average and 0.13 at most with a cutoff of 600 eV and exact projectors (9 holes, in r²SCAN). Between our thin slabs of one compound, the distance of the substrate's own lines from each other varies by up to about 0.4 eV (0.7 in SrTiO₃). No shift of a surface species from a free molecule was checked against measurements, and such a one also has the error of the face's vacuum level. The lines are for this coverage, and include the field of the species in the other cells. In three PBEsol tests outside metals, a quarter of the coverage moved a line by 0.14 to 0.37 eV, or 14 to 27% of the species' change to the vacuum level. A line also depends on its structure: bonds 0.02 Å shorter moved one molecule's Hf 4f by 0.22 eV.", "substrate": {"about": "Its own lines are of a hole on one atom near the clean slab's middle, which is only 4 Å under its outermost atoms, moved by their initial-state shifts to the mean of that element's atoms there.", "binding_energy_eV": {"Si 2p3/2": {"r²SCAN": 108.64, "HSE06": 108.69, "PBEsol": 108.4}, "O 1s": {"r²SCAN": 537.97, "HSE06": 537.95, "PBEsol": 537.94}}, "electronic_permittivity_in_the_slab's_middle_in_r²SCAN": 2.2, "change_of_the_vacuum_level_from_the_clean_face's_in_r²SCAN_eV": 0.18}, "lines": [{"line": "Al 2p3/2", "atom": "Al1", "which_is": "Al in AlCl, bonded to Cl, and to 3 O of the surface", "atoms_like_it_with_itself": 1, "bond_lengths_ang": {"Cl": [2.11], "surface O": [1.73, 1.74, 1.93]}, "height_over_the_clean_face's_outermost_heavy_atom_ang": 0.2, "binding_energy_eV": {"r²SCAN": 80.85, "HSE06": 80.84, "PBEsol": 80.61}, "shifts": [{"from": "free AlCl3's Al bonded to 3 Cl", "eV": {"r²SCAN": -1.79, "HSE06": -1.8, "PBEsol": -1.79}, "initial-state_part_in_r²SCAN_eV": -1.32, "final-state_part_in_r²SCAN_eV": -0.47}], "in_r²SCAN": {"bader_charge_without_and_with_the_hole_e": [2.47, 2.88], "species'_gain_of_bader_electrons_with_the_hole": 0.37, "correction_for_the_hole's_images_already_included_eV": 2.11}}, {"line": "Cl 2p3/2", "atom": "Cl2", "which_is": "Cl in AlCl, bonded to Al", "atoms_like_it_with_itself": 1, "bond_lengths_ang": {"Al": [2.11]}, "height_over_the_clean_face's_outermost_heavy_atom_ang": 2.3, "binding_energy_eV": {"r²SCAN": 204.94, "HSE06": 204.95, "PBEsol": 204.97}, "shifts": [{"from": "free AlCl3's Cl bonded to Al", "eV": {"r²SCAN": -1.49, "HSE06": -1.48, "PBEsol": -1.47}, "initial-state_part_in_r²SCAN_eV": -1.0, "final-state_part_in_r²SCAN_eV": -0.49}], "in_r²SCAN": {"bader_charge_without_and_with_the_hole_e": [-0.81, 0.06], "species'_gain_of_bader_electrons_with_the_hole": 0.12, "correction_for_the_hole's_images_already_included_eV": 2.27}}, {"line": "O 1s", "atom": "O3", "which_is": "surface O bonded to H and Si, and to Al of the species", "atoms_like_it_with_itself": 1, "bond_lengths_ang": {"H": [0.97], "Si": [1.69], "species Al": [1.93]}, "height_over_the_clean_face's_outermost_heavy_atom_ang": -0.1, "binding_energy_eV": {"r²SCAN": 540.53, "HSE06": 540.52, "PBEsol": 540.41}, "shifts": [{"from": "the substrate's own line", "eV": {"r²SCAN": 2.56, "HSE06": 2.57, "PBEsol": 2.47}, "initial-state_part_in_r²SCAN_eV": 2.06, "final-state_part_in_r²SCAN_eV": 0.5}], "in_r²SCAN": {"bader_charge_without_and_with_the_hole_e": [-1.53, -0.9], "correction_for_the_hole's_images_already_included_eV": 2.05}}, {"line": "O 1s", "atom": "O4", "which_is": "surface O bonded to Si, and to Al of the species", "atoms_like_it_with_itself": 2, "bond_lengths_ang": {"Si": [1.61], "species Al": [1.74]}, "height_over_the_clean_face's_outermost_heavy_atom_ang": -0.4, "binding_energy_eV": {"r²SCAN": 537.13, "HSE06": 537.1, "PBEsol": 537.14}, "shifts": [{"from": "the substrate's own line", "eV": {"r²SCAN": -0.84, "HSE06": -0.85, "PBEsol": -0.8}, "initial-state_part_in_r²SCAN_eV": -0.75, "final-state_part_in_r²SCAN_eV": -0.09}], "in_r²SCAN": {"bader_charge_without_and_with_the_hole_e": [-1.62, -0.89], "range_of_the_like_atoms'_initial-state_shifts_from_this_one_eV": [0.0, 0.07], "correction_for_the_hole's_images_already_included_eV": 2.01}}], "agreement_of_the_functionals": {"shifts_whose_sign_they_agree_on": 4, "shifts_whose_sign_they_disagree_on": 0, "their_mean_span": "0.04 eV, or 3% of the shifts' mean size"}, "clean_face's_top_atoms'_binding_energies_in_r²SCAN_eV": ["O bonded to H and Si, 0.3 Å deep: 538.52", "O bonded to 2 Si, 1.3 Å deep: 538.13", "O bonded to 2 Si, 1.9 Å deep: 538.04", "O bonded to 2 Si, 2.9 Å deep: 537.98"], "structure": {"about": "In Å, with z along the outward normal. The atoms with lines are numbered, and the rest of the species and the slab's nearest atoms follow.", "cell_ang": [[12.857, 0.0, 0.0], [-2.052, 12.692, 0.0], [0.0, 0.0, 21.0]], "atoms": ["Al1 0.00 0.00 0.00", "Cl2 0.12 -0.09 2.10", "O3 1.20 1.49 -0.28", "O4 -1.47 0.69 -0.61", "H 1.78 1.66 0.47", "Si -2.29 0.58 -1.99", "Si 1.43 2.35 -1.72", "O 0.74 -1.35 -0.78", "O -1.71 -0.76 -2.68", "O 1.61 1.21 -2.82", "O 0.09 3.19 -1.97", "O -1.96 1.85 -2.96", "O 2.69 3.32 -1.52", "O -3.90 0.42 -1.97", "Si 1.06 -2.31 -2.04", "O 3.77 0.01 -1.96", "Si 2.65 -0.02 -3.11", "Si -1.11 3.22 -3.06"]}, "run_times": ["the ground state of a slab in VASP, in PBEsol and then r²SCAN and then HSE06, with its answer to a field (112 atoms): 1,024 s on 16 vCPUs (AMD EPYC).", "a core hole of a slab in VASP, in PBEsol and then r²SCAN and then HSE06, 4 runs (112 atoms): 452 to 890 s each on 16 vCPUs (AMD EPYC, Intel Xeon)."]}